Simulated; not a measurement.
{"formula": "La2PdZn4Ge3", "space_group": "P-4m2", "property": "orbital make-up of the electronic states", "method": {"name": "r²SCAN, with Löwdin's projections of the states", "program": "our DFT code", "known_error": "In our tests on 61 crystals, our DFT code and VASP agreed within 0.05 eV on a centre and 1 point on a share nine times in ten, but another choice of orbitals often changes a share by 10 to 60% of itself, and typically moves a centre by 0.1 eV, or by 0.3 for an early metal's d and 0.7 for a metal's p."}, "notes": ["Our DFT code projects the states on free atoms' orbitals, made orthogonal by Löwdin's method, and our own script averages over energy, so counts and shares are approximate.", "A shell's centre is the mean energy of the middle 80% of its filled states, over all its element's atoms, and its marks are the means around their 10% and 90% points. Its count includes its share of the bonds, so a formally empty shell has one too.", "In our tests against measurement (in arXiv:1505.05245 and arXiv:2007.11150), r²SCAN put the d states of Zn and Cd 1.6 to 3.2 eV too high.", "Energies are from the Fermi level, and states are counted down to −12 eV, or −17 for La 5d, Zn 3d, Ge 4s and Ge 4p. A shell may have gaps between its marks, so its centre is a mean and needn't be a level. Weight in a distant band can pull a mark far out, and the centre too.", "Densities of states are of both spins, and are converged to about 5%, except beside narrow peaks and in dips. Those at the Fermi level are averaged over about 0.1 eV, so beside a steep edge they take in its tail.", "The rest of the states lies in shells that aren't named, such as most elements' outer s, or in no orbital, as between the atoms. Most metals' empty p shells aren't projected on, so their neighbours' counts and shares take in part of that weight.", "The d shell of La is wide enough to take in part of the neighbours' states, so its weight in the filled states and at the Fermi level can be too high.", "The f shell of La is empty in the free atom, so its count is mixed in from other states, and its weight in the filled states and at the Fermi level depends much on the projection."], "structure": {"cell": {"a": 4.291, "c": 10.534}, "sites": [["La", "2g", 0, 0.5, 0.2476], ["Pd", "1a", 0, 0, 0], ["Zn", "1c", 0.5, 0.5, 0.5], ["Zn", "1d", 0, 0, 0.5], ["Zn", "2g", 0, 0.5, 0.8728], ["Ge", "1b", 0.5, 0.5, 0], ["Ge", "2g", 0, 0.5, 0.6375]], "relaxed_in": "r²SCAN", "starting_structure": "a calculated one from the Alexandria database"}, "values": {"filled_shells": {"La 5d": {"electrons_per_atom": 2.4, "centre_eV": -2.69, "lower_mark_eV": -8.0, "upper_mark_eV": -0.3}, "La 4f": {"electrons_per_atom": 0.2, "centre_eV": -1.89, "lower_mark_eV": -5.5, "upper_mark_eV": -0.2}, "Pd 4d": {"electrons_per_atom": 9.4, "centre_eV": -3.0, "lower_mark_eV": -4.6, "upper_mark_eV": -1.8}, "Zn 3d": {"electrons_per_atom": 9.9, "centre_eV": -7.78, "lower_mark_eV": -8.1, "upper_mark_eV": -7.4}, "Ge 4s": {"electrons_per_atom": 1.5, "centre_eV": -9.04, "lower_mark_eV": -10.5, "upper_mark_eV": -3.9}, "Ge 4p": {"electrons_per_atom": 3.6, "centre_eV": -3.13, "lower_mark_eV": -6.4, "upper_mark_eV": -1.0}}, "states_at_the_fermi_level_per_eV_per_atom": 0.37, "mean_states_per_eV_per_atom_in_ranges_from_the_fermi_level": {"−1.5 to 0 eV": 0.35, "−0.3 to 0 eV": 0.46, "0 to 0.3 eV": 0.27, "0 to 1.5 eV": 0.43}, "shares_at_the_fermi_level_percent": {"La 5d": 43, "Ge 4p": 19, "Pd 4d": 5, "La 4f": 5, "Ge 4s": 2, "Zn 3d": 1, "the rest": 24}, "states_at_the_fermi_level_per_eV_per_atom_of_its_element": {"La 5d": 0.81, "La 4f": 0.087, "Pd 4d": 0.2, "Zn 3d": 0.012, "Ge 4s": 0.025, "Ge 4p": 0.24}}, "ground_state": {"method": "r²SCAN", "program": "our DFT code", "energy_above_hull_meV_per_atom": 51, "magnetic_order": "none"}, "notes_on_the_results": {"notes": ["Within 1.5 eV of the Fermi level the density of states, per eV and atom and averaged over about 0.1 eV, is highest (0.87) at the upper end of that range. Within 1.5 eV of the Fermi level it is lowest (0.20) at +0.75 eV."]}, "run_times": {"this_property": ["Our DFT code, r²SCAN single point with density of states (10 atoms, 256 k-points, 1,575-point k-mesh for the density of states): 28 s on 16 vCPUs (AMD EPYC)."]}}